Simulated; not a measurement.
{"property": "XPS core-level shifts at a defect", "host": "rutile TiO₂", "formula": "TiO2", "space_group": "P4_2/mnm", "defect": "Al on a site of Ti", "symbol": "Al_Ti(-1)", "charge": -1, "series": ["Core-level shifts of the host's atoms around a guest on a site of Ti in rutile TiO₂"], "method": "Every value is calculated by DFT, and not measured, in the plane-wave PAW program VASP 6.6.1. The cell has 144 sites, on a lattice from r²SCAN in our DFT code, with one mean-value k-point, a cutoff of 410 eV and the PAW files Al_GW, O and Ti_sv. The start is the lowest state of this charge in an earlier search of many sites, shapes and spins, in r²SCAN and HSE06. Its relaxation is in the meta-GGA r²SCAN, as a closed shell. That state's bonds, charges and core levels are used to choose at most three atoms, within 5.5 Å of the defect. On that structure, r²SCAN, the screened hybrid HSE06 and the GGA PBEsol give each one's binding energy as the difference of two total energies (ΔSCF), without and with a whole core hole. Its electron leaves the cell, the valence electrons relax, and the atoms and the other core electrons are held. The hole has no spin, and there is no spin–orbit coupling. Such an energy holds a constant of the PAW file, so only its shift is given, from a reference in the same supercell. Our own code aligns each cell with the perfect one by its far atoms' core levels, and takes out the potential of a charged defect's images, as Kumagai and Oba's point charges (Phys. Rev. B 89, 195205) in the crystal's calculated static permittivity. Bader charges are from critic2, with the smooth valence density summed in the whole density's basins, so they can differ from all-electron ones. The warm-ups start from neutral atoms' density, which in a charged cell draws a harmless warning from VASP's mixer (BRMIX).", "definitions": "A positive shift is to a higher binding energy. It's that between two peaks of one sample, with one Fermi level, in the limit of few defects. A defect that moves the Fermi level also moves all the peaks together, which isn't counted. A charged defect's own potential is counted, with no screening by free carriers or by a nearby defect of the other sign. The initial-state part is from the Kohn–Sham core level in the ground state, and the screening part is the rest, which is negative where the electrons screen the hole better than at the reference. The final state is the one that an SCF with a closed shell reached, and there are no satellites, widths or intensities. Few atoms lie beside a dilute defect, so a shift doesn't show that its peak could be seen. A small v is a vacancy.", "lab_check": "This method missed its lab check, whose mark was a mean miss of 25%. On 36 shifts of a host's atom with one or two known bonds changed, r²SCAN's mean miss was 0.63 eV, or 56% of the measured shifts' mean size (59% in HSE06 and 52% in PBEsol). Of the 34 that were measured at 0.3 eV or more, it gave 33 the right sign and 1 almost no shift, but it gave the smaller shift of Si–H in silicon the wrong sign. All are lines of O, C, Si, Ge or As, so no metal's line was checked, and none was measured at a lone defect in a bulk crystal. They are of the same bond at a surface, at an interface or in a film, where its strain, screening and charge differ. Our shift was too large in 13 of the 14 where our defect was charged (mostly O–H), and too small in 15 of the 22 where it was neutral. On 6 shifts between two forms of a guest, mostly in heavily doped or implanted samples, r²SCAN's mean miss was 2.55 eV (89%), with every sign right. Most of that miss is from two shifts in SiO₂ between forms of opposite charge, which it made about 2.5 times too large.", "known_error": "In our tests in r²SCAN, a cell about twice as large moved 35 shifts at 16 charged defects by a mean 0.02 eV (1.5% of their mean size) and at most 0.08, and 12 shifts at 6 neutral ones by a mean 0.04 eV (6%) and at most 0.15, at a deep defect in silicon. A cutoff of 600 eV with harder PAW files for the light elements moved 20 shifts by a mean 0.01 eV (0.7%). Like atoms' core levels in the perfect cells differ by up to 0.04 eV, and mostly by under 0.01, so a shift of under 0.1 eV means little. Searching 61 defects again, with three times the random moves, found a lower state at 7 of their 183 stable charges (4%).", "notes": ["Al's own line isn't given, as this defect is the reference for Al's other forms in this crystal."], "lines": [{"line": "O 1s", "atom": "O2", "which": "the O whose bonds the defect changes most, or one of several such, which is on or near a site of its own, 1.9 Å from the nearest part of the defect", "neighbours_in_r²SCAN": "1 Al at 1.91 Å and 2 Ti at 1.92 to 1.94 Å", "Bader_charge_in_r²SCAN_e": -1.28, "against": "the line of O in the perfect crystal", "shift_eV": {"r²SCAN": -0.01, "HSE06": -0.05, "PBEsol": 0.0}, "agreement_between_methods": "The three methods agree that it's within 0.1 eV of zero. They span 0.05 eV.", "parts_in_r²SCAN_eV": {"initial_state": -0.24, "screening": 0.23}, "alignment_and_images_included_in_r²SCAN_eV": -0.02, "reference_sites_in_r²SCAN": [{"neighbours": "3 Ti at 1.95 to 1.98 Å", "Bader_charge_e": -1.17}]}, {"line": "Ti 2p", "atom": "Ti14", "which": "of the Ti at and around the defect, the one with the largest initial-state shift, which is on or near a site of its own, 3.5 Å from the nearest part of the defect", "neighbours_in_r²SCAN": "6 O at 1.92 to 2.06 Å", "Bader_charge_in_r²SCAN_e": 2.33, "against": "the line of Ti in the perfect crystal", "shift_eV": {"r²SCAN": -0.02, "HSE06": -0.05, "PBEsol": -0.01}, "agreement_between_methods": "The three methods agree that it's within 0.1 eV of zero. They span 0.04 eV.", "parts_in_r²SCAN_eV": {"initial_state": -0.05, "screening": 0.03}, "alignment_and_images_included_in_r²SCAN_eV": -0.02, "reference_sites_in_r²SCAN": [{"neighbours": "6 O at 1.95 to 1.98 Å", "Bader_charge_e": 2.34}]}], "structure_in_r²SCAN": {"shape": "One Al lies on a 6-fold site of Ti, with 6 O at 1.91 to 1.95 Å.", "largest_force_eV_per_Å": 0.02, "triplet_above_the_closed_shell_at_this_structure_and_k_point_eV": 2.36, "nearest_and_most_shifted_atoms": {"columns": "atom, x, y and z (Å from the defect's middle), Bader charge (e), and initial-state shift (eV; O 1s and Ti 2p) from its own site in the perfect crystal, or for one of the defect's own atoms from its reference", "rows": ["Al1 0.000 0.000 0.000 +2.52 –", "O2 -0.882 0.892 1.434 -1.28 -0.24", "O3 0.888 -0.887 -1.434 -1.28 -0.24", "O4 -0.884 0.890 -1.434 -1.28 -0.24", "O5 0.889 -0.886 1.434 -1.28 -0.24", "O6 -1.375 -1.375 0.002 -1.25 -0.14", "O7 1.378 1.378 -0.002 -1.25 -0.14", "Ti8 -0.001 -0.002 2.916 +2.34 +0.01", "Ti9 0.010 0.011 -2.916 +2.34 +0.01", "O10 -3.194 1.403 0.001 -1.17 -0.02", "O11 3.200 -1.398 -0.001 -1.17 -0.02", "O12 1.399 -3.200 0.001 -1.17 -0.01", "O13 -1.392 3.204 -0.002 -1.17 -0.02", "Ti14 2.239 -2.246 -1.470 +2.33 -0.05", "Ti15 -2.229 2.258 1.470 +2.33 -0.05", "Ti16 -2.236 2.250 -1.471 +2.33 -0.05", "O17 -3.693 3.700 -1.478 -1.17 -0.08", "O18 3.699 -3.695 1.478 -1.17 -0.08"]}, "primitive_cell_Å": ["0.0000 0.0000 2.9532", "4.5962 0.0000 0.0000", "0.0000 4.5962 0.0000"], "supercell_matrix": [[3, 0, 2], [-3, 2, 0], [-3, 0, 2]], "nearest_image_Å": 12.8}, "run_times": ["r²SCAN relaxation in VASP, with core levels and a triplet's single point (144 atoms): 1,233 s on 16 vCPUs (Intel Xeon).", "r²SCAN relaxation of the perfect cell in VASP, with core levels and Bader charges (144 atoms): 364 s on 16 vCPUs (AMD EPYC).", "r²SCAN single point in VASP, and its Bader charges in critic2, 2 runs (144 atoms): 256 to 259 s each on 16 vCPUs (AMD EPYC).", "r²SCAN single points without a core hole and with each, in VASP, from a semilocal warm-up, 3 runs (144 atoms): 408 to 1,342 s each on 16 vCPUs (AMD EPYC, Intel Xeon).", "HSE06 single point without a core hole, in VASP, from a semilocal warm-up, 2 runs (144 atoms): 1,657 to 2,590 s each on 16 vCPUs (AMD EPYC).", "HSE06 single point with a core hole, in VASP, from a semilocal warm-up, 4 runs (144 atoms): 2,397 to 3,440 s each on 16 vCPUs (AMD EPYC, Intel Xeon).", "PBEsol single points without a core hole and with each, in VASP, from a semilocal warm-up, 3 runs (144 atoms): 265 to 702 s each on 16 vCPUs (AMD EPYC).", "PBEsol single point without a core hole, in VASP, from a semilocal warm-up (144 atoms): 177 s on 16 vCPUs (AMD EPYC)."]}